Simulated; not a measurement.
{"material": "AgNbO₃/BaHf₀.₅Ti₀.₅O₃ on KNbO₃(001)", "family": "junctions of perovskite oxides", "design": {"substrate": "KNbO3", "face": "001", "first": "AgNbO3", "second": "BaHf0.5Ti0.5O3"}, "junction": "AgNbO₃/BaHf₀.₅Ti₀.₅O₃ on KNbO₃(001)", "structure": "perovskite", "substrate": "KNbO₃", "face": "(001)", "method": {"program": "dft", "version": "0.2.0 for most permittivities and relaxations of superlattices", "settings": "PAW at 520 eV. Each layer is relaxed in r²SCAN as a strained bulk crystal. Its band edges are those of a dielectric-dependent hybrid, which is PBE0 with its share of exact exchange set once to the inverse of the layer's electronic permittivity in r²SCAN. r²SCAN adds the shifts from a finer k-mesh and from spin–orbit coupling. The potentials at the atoms of an r²SCAN superlattice line up the two layers, whose middles are held while the interfaces relax, and the barriers are the mean of its two interfaces'."}, "check_against_measurements": {"summary": "The barrier for holes was compared with five measured junctions (Schafranek et al., 2011; Treske et al., 2015; Baniecki et al., 2017; Kim et al., 2019; Hoffmann et al., 2026), which are too few for a verdict. Two of the five are photoemission values that their authors think 0.3 and 0.4 eV too small, and two more junctions were left out since laboratories disagree. Its mean error was 0.58 eV in a value, more than the measured values' mean size of 0.34 eV, and 0.43 eV in a change between two junctions, which beats predicting no change (0.73 eV) only through one of the five. Two barriers calculated as 1.1 eV were measured as 0.16 and 0.30 eV, and one calculated as −0.54 eV as 0.15 eV. HSE06, which hadn't been chosen beforehand, did better on the same five, with 0.37 eV in a value and 0.16 eV in a change. The barrier for electrons did worse than predicting no change, with a mean error of 1.2 eV on six junctions, whose values were derived from valence offsets and gaps, or from tunnelling fits that their authors call underestimates (Kim et al., 2017 and 2019; Cho et al., 2021). Alloys and the gaps are unchecked.", "properties": {"barrier for holes": {"bar": "missed, with too few cases, an error in a change of 0.43 eV, against a bar of 0.35 and 0.73 for predicting no change, and an error in a value of 0.58 eV, against a bar of 0.17", "least_change_taken_as_resolved": "0.75 eV"}}, "failed": {"barrier for electrons": "an error in a change of 0.83 eV, against a bar of 0.13 and 0.27 for predicting no change"}}, "warnings": "An alloy is one small ordered cell, the interfaces are undoped, and the atoms don't vibrate. Whether a layer could be grown, or would relax its strain, separate or take another structure, is untested. Each bulk layer keeps a centre of inversion, so a ferroelectric is calculated unpolarised. The superlattice's free planes can polarise. In five junctions with a titanate, barring their moves in the plane changed the r²SCAN line-up by up to 0.05 eV. Relaxed in the DFT code's r²SCAN, eleven alloys' lattice constants lay from 0.1% below to 0.8% above the interpolated ones, so an alloy's strains can be out by that much. Two B cations in equal amounts are in rock-salt order, whose gap may be far from a random alloy's. The layers share an AO plane at one interface and a BO₂ plane at the other, and the barriers are the mean of the two. Those planes leave no charge even where the cations' valences differ, so any electron gas is left out.", "definitions": "The barrier for electrons is the second layer's conduction edge less the first's, and that for holes is the first's valence edge less the second's. Of the four methods, the last is the result, and the only one that the check against measurements speaks of. The substrate only sets the lattice in the plane. Strain is positive under tension, against a lattice that in an alloy is interpolated linearly between calculated ones.", "barriers_from_the_first_layer_into_the_second_eV": {"r²SCAN": {"electrons": 0.863, "holes": 0.52}, "HSE06": {"electrons": 1.039, "holes": 0.475}, "dielectric-dependent hybrid": {"electrons": 1.136, "holes": 0.815}, "that hybrid with spin–orbit coupling": {"electrons": 1.109, "holes": 0.904}}, "calculated_alignment": "straddling (type I)", "layers": [{"material": "AgNbO₃", "is_an_ordered_model_of_an_alloy": false, "strains_along_the_cell_vectors_in_the_plane_percent": [1.75, 1.75], "principal_strains_in_the_plane_percent": [1.75, 1.75], "strain_along_the_growth_percent": -1.09, "mean_bonds_A": {"Nb–O": 2.004}, "mean_B_O_B_angles_degrees": {"in the plane": 164.8, "across the plane": 157.3}, "electronic_permittivity_r2scan": 7.08, "share_of_exact_exchange": 0.141, "orbitals_of_the_edges_r2scan": {"valence": {"O 2p": 0.603, "Ag 4d": 0.397}, "conduction": {"Nb 4d": 0.999}}, "gap_eV": {"r²SCAN": 1.522, "HSE06": 2.492, "dielectric-dependent hybrid": 2.324, "that hybrid with spin–orbit coupling": 2.237}, "structure_before_relaxing_A": {"symbols": ["O", "O", "O", "O", "O", "O", "O", "O", "O", "O", "O", "O", "Nb", "Nb", "Nb", "Nb", "Ag", "Ag", "Ag", "Ag"], "cell": [[5.652, 0.0, 0.0], [0.0, 5.652, 0.0], [0.0, 0.0, 7.774825]], "positions": [[1.2717, 1.5543, -0.19437], [4.0977, 1.2717, 0.19437], [1.5543, 4.3803, -0.19437], [4.3803, 4.0977, 0.19437], [0.282602, 0.0, 1.943706], [2.543398, 2.826, 1.943706], [1.2717, 1.5543, 4.081782], [4.0977, 1.2717, 3.693043], [1.5543, 4.3803, 4.081782], [4.3803, 4.0977, 3.693043], [-0.282602, 0.0, 5.831119], [3.108602, 2.826, 5.831119], [0.0, 0.0, 0.0], [2.826, 2.826, 0.0], [0.0, 0.0, 3.887412], [2.826, 2.826, 3.887412], [2.826, 0.0, 1.943706], [0.0, 2.826, 1.943706], [2.826, 0.0, 5.831119], [0.0, 2.826, 5.831119]]}, "structure_after_relaxing_A": {"symbols": ["O", "O", "O", "O", "O", "O", "O", "O", "O", "O", "O", "O", "Nb", "Nb", "Nb", "Nb", "Ag", "Ag", "Ag", "Ag"], "cell": [[5.652, 0.0, 0.0], [0.0, 5.652, 0.0], [0.0, 0.0, 7.770601]], "positions": [[1.410799, 1.415307, 7.504328], [4.236799, 1.410693, 0.266273], [1.415201, 4.241307, 7.504328], [4.241201, 4.236693, 0.266273], [0.3901, 0.000753, 1.94265], [2.4359, 2.826753, 1.94265], [1.410799, 1.415307, 4.151574], [4.236799, 1.410693, 3.619028], [1.415201, 4.241307, 4.151574], [4.241201, 4.236693, 3.619028], [5.2619, -0.000753, 5.827951], [3.2161, 2.825247, 5.827951], [0.0, -0.0, -0.0], [2.826, 2.826, -0.0], [0.0, -0.0, 3.885301], [2.826, 2.826, 3.885301], [2.847535, -0.000198, 1.94265], [-0.021535, 2.825802, 1.94265], [2.804465, 0.000198, 5.827951], [0.021535, 2.826198, 5.827951]]}}, {"material": "BaHf₀.₅Ti₀.₅O₃", "is_an_ordered_model_of_an_alloy": true, "strains_along_the_cell_vectors_in_the_plane_percent": [-2.18, -2.18], "principal_strains_in_the_plane_percent": [-2.18, -2.18], "strain_along_the_growth_percent": 1.35, "mean_bonds_A": {"Hf–O": 2.074, "Ti–O": 1.971}, "mean_B_O_B_angles_degrees": {"in the plane": 180.0, "across the plane": 180.0}, "electronic_permittivity_r2scan": 5.03, "share_of_exact_exchange": 0.199, "orbitals_of_the_edges_r2scan": {"valence": {"O 2p": 1.0}, "conduction": {"O 2p": 0.02, "Hf 5d": 0.263, "Ti 3d": 0.715}}, "gap_eV": {"r²SCAN": 2.905, "HSE06": 4.005, "dielectric-dependent hybrid": 4.276, "that hybrid with spin–orbit coupling": 4.25}, "structure_before_relaxing_A": {"symbols": ["O", "O", "O", "O", "O", "O", "O", "O", "O", "O", "O", "O", "Hf", "Ti", "Ti", "Hf", "Ba", "Ba", "Ba", "Ba"], "cell": [[5.652, 0.0, 0.0], [0.0, 5.652, 0.0], [0.0, 0.0, 8.279811]], "positions": [[1.2717, 1.5543, -0.207004], [4.0977, 1.2717, 0.207004], [1.5543, 4.3803, -0.207004], [4.3803, 4.0977, 0.207004], [0.282589, 0.0, 2.069953], [2.543411, 2.826, 2.069953], [1.2717, 1.5543, 4.346909], [4.0977, 1.2717, 3.932902], [1.5543, 4.3803, 4.346909], [4.3803, 4.0977, 3.932902], [-0.282589, 0.0, 6.209859], [3.108589, 2.826, 6.209859], [0.0, 0.0, 0.0], [2.826, 2.826, 0.0], [0.0, 0.0, 4.139906], [2.826, 2.826, 4.139906], [2.826, 0.0, 2.069953], [0.0, 2.826, 2.069953], [2.826, 0.0, 6.209859], [0.0, 2.826, 6.209859]]}, "structure_after_relaxing_A": {"symbols": ["O", "O", "O", "O", "O", "O", "O", "O", "O", "O", "O", "O", "Hf", "Ti", "Ti", "Hf", "Ba", "Ba", "Ba", "Ba"], "cell": [[5.652, 0.0, 0.0], [0.0, 5.652, 0.0], [-0.00012, 0.0, 8.280939]], "positions": [[1.453104, 1.453331, 8.280932], [4.198653, 1.453225, 8e-06], [1.453227, 4.198775, 8.280931], [4.198776, 4.198669, 7e-06], [-1e-05, 7e-06, 2.110988], [2.82595, 2.826007, 2.029482], [1.372593, 1.372775, 4.140477], [4.279164, 1.372669, 4.140462], [1.372716, 4.279331, 4.140477], [4.279287, 4.279225, 4.140462], [5.651891, -7e-06, 6.169951], [2.82593, 2.825993, 6.251457], [0.0, 0.0, 0.0], [2.826, 2.826, 0.0], [-6e-05, 0.0, 4.14047], [2.82594, 2.826, 4.14047], [2.825967, 4e-06, 2.070244], [-2.7e-05, 2.826004, 2.070226], [2.825913, -4e-06, 6.210695], [-9.3e-05, 2.825996, 6.210713]]}}], "superlattice": {"thicknesses_A": {"AgNbO₃": 21.4, "BaHf₀.₅Ti₀.₅O₃": 26.9}, "atoms_held": [1, 3, 6, 8, 11, 14, 17, 20, 23, 26, 29, 31, 34, 36, 39, 42, 45, 48, 51, 53, 56, 59, 63, 66, 70, 73, 76, 79, 82, 85, 89, 92, 95, 98, 102, 105, 108, 111, 115, 118], "structure_before_relaxing_A": {"symbols": ["O", "O", "O", "O", "O", "O", "O", "O", "O", "O", "O", "O", "O", "O", "O", "O", "O", "O", "O", "O", "O", "O", "O", "O", "O", "O", "O", "O", "O", "O", "O", "O", "O", "Nb", "Nb", "Nb", "Nb", "Nb", "Nb", "Nb", "Nb", "Nb", "Nb", "Nb", "Ag", "Ag", "Ag", "Ag", "Ag", "Ag", "Ag", "Ag", "Ag", "Ag", "Ag", "O", "O", "O", "O", "O", "O", "O", "O", "O", "O", "O", "O", "O", "O", "O", "O", "O", "O", "O", "O", "O", "O", "O", "O", "O", "O", "O", "O", "O", "O", "O", "O", "O", "O", "O", "O", "O", "O", "O", "Hf", "Hf", "Hf", "Ti", "Ti", "Ti", "Ti", "Ti", "Ti", "Ti", "Hf", "Hf", "Hf", "Ba", "Ba", "Ba", "Ba", "Ba", "Ba", "Ba", "Ba", "Ba", "Ba", "Ba", "Ba", "Ba"], "cell": [[5.652, 0.0, 0.0], [0.0, 5.652, 0.0], [-0.00039, 0.0, 48.282205]], "positions": [[1.410409, 1.415307, 48.015931], [1.410799, 1.415307, 7.504328], [1.410799, 1.415307, 15.274929], [4.236799, 1.410693, 8.036874], [4.236799, 1.410693, 15.807475], [1.414811, 4.241307, 48.015931], [1.415201, 4.241307, 7.504328], [1.415201, 4.241307, 15.274929], [4.241201, 4.236693, 8.036874], [4.241201, 4.236693, 15.807475], [0.3901, 0.000753, 1.94265], [0.3901, 0.000753, 9.713251], [0.3901, 0.000753, 17.483852], [2.4359, 2.826753, 1.94265], [2.4359, 2.826753, 9.713251], [2.4359, 2.826753, 17.483852], [1.410799, 1.415307, 4.151574], [1.410799, 1.415307, 11.922175], [1.410799, 1.415307, 19.692776], [4.236799, 1.410693, 3.619028], [4.236799, 1.410693, 11.389629], [4.236799, 1.410693, 19.16023], [1.415201, 4.241307, 4.151574], [1.415201, 4.241307, 11.922175], [1.415201, 4.241307, 19.692776], [4.241201, 4.236693, 3.619028], [4.241201, 4.236693, 11.389629], [4.241201, 4.236693, 19.16023], [5.2619, 5.651247, 5.827951], [5.2619, 5.651247, 13.598552], [3.2161, 2.825247, 5.827951], [3.2161, 2.825247, 13.598552], [3.2161, 2.825247, 21.369153], [-0.0, -0.0, -0.0], [-0.0, -0.0, 7.770601], [-0.0, -0.0, 15.541202], [2.826, 2.826, 7.770601], [2.826, 2.826, 15.541202], [-0.0, -0.0, 3.885301], [-0.0, -0.0, 11.655902], [-0.0, -0.0, 19.426503], [2.826, 2.826, 3.885301], [2.826, 2.826, 11.655902], [2.826, 2.826, 19.426503], [2.847535, 5.651802, 1.94265], [2.847535, 5.651802, 9.713251], [2.847535, 5.651802, 17.483852], [5.630465, 2.825802, 1.94265], [5.630465, 2.825802, 9.713251], [5.630465, 2.825802, 17.483852], [2.804465, 0.000198, 5.827951], [2.804465, 0.000198, 13.598552], [0.021535, 2.826198, 5.827951], [0.021535, 2.826198, 13.598552], [0.021535, 2.826198, 21.369153], [1.453194, 1.453331, 23.43938], [1.453074, 1.453331, 31.720319], [1.452954, 1.453331, 40.001258], [4.198623, 1.453225, 23.439395], [4.198503, 1.453225, 31.720334], [4.198383, 1.453225, 40.001273], [4.198653, 1.453225, 8e-06], [1.453317, 4.198775, 23.439379], [1.453197, 4.198775, 31.720318], [1.453077, 4.198775, 40.001257], [4.198746, 4.198669, 23.439394], [4.198626, 4.198669, 31.720333], [4.198506, 4.198669, 40.001272], [4.198776, 4.198669, 7e-06], [-4e-05, 7e-06, 25.550375], [-0.00016, 7e-06, 33.831314], [-0.00028, 7e-06, 42.112253], [2.82592, 2.826007, 25.468869], [2.8258, 2.826007, 33.749808], [2.82568, 2.826007, 42.030747], [1.372563, 1.372775, 27.579864], [1.372443, 1.372775, 35.860803], [1.372323, 1.372775, 44.141742], [4.279134, 1.372669, 27.579849], [4.279014, 1.372669, 35.860788], [4.278894, 1.372669, 44.141727], [1.372686, 4.279331, 27.579864], [1.372566, 4.279331, 35.860803], [1.372446, 4.279331, 44.141742], [4.279257, 4.279225, 27.579849], [4.279137, 4.279225, 35.860788], [4.279017, 4.279225, 44.141727], [-1.9e-05, 5.651993, 21.328399], [-0.000139, 5.651993, 29.609338], [-0.000259, 5.651993, 37.890277], [5.651621, 5.651993, 46.171216], [2.8259, 2.825993, 29.690844], [2.82578, 2.825993, 37.971783], [2.82566, 2.825993, 46.252722], [-3e-05, -0.0, 23.439387], [-0.00015, -0.0, 31.720326], [-0.00027, -0.0, 40.001265], [2.82597, 2.826, 23.439387], [2.82585, 2.826, 31.720326], [2.82573, 2.826, 40.001265], [2.826, 2.826, -0.0], [-9e-05, -0.0, 27.579857], [-0.00021, -0.0, 35.860796], [-0.00033, -0.0, 44.141735], [2.82591, 2.826, 27.579857], [2.82579, 2.826, 35.860796], [2.82567, 2.826, 44.141735], [2.825937, 4e-06, 25.509631], [2.825817, 4e-06, 33.79057], [2.825697, 4e-06, 42.071509], [-5.7e-05, 2.826004, 25.509613], [-0.000177, 2.826004, 33.790552], [-0.000297, 2.826004, 42.071491], [2.826003, 5.651996, 21.369143], [2.825883, 5.651996, 29.650082], [2.825763, 5.651996, 37.931021], [2.825643, 5.651996, 46.21196], [-0.000123, 2.825996, 29.6501], [-0.000243, 2.825996, 37.931039], [-0.000363, 2.825996, 46.211978]]}, "structure_after_relaxing_A": {"symbols": ["O", "O", "O", "O", "O", "O", "O", "O", "O", "O", "O", "O", "O", "O", "O", "O", "O", "O", "O", "O", "O", "O", "O", "O", "O", "O", "O", "O", "O", "O", "O", "O", "O", "Nb", "Nb", "Nb", "Nb", "Nb", "Nb", "Nb", "Nb", "Nb", "Nb", "Nb", "Ag", "Ag", "Ag", "Ag", "Ag", "Ag", "Ag", "Ag", "Ag", "Ag", "Ag", "O", "O", "O", "O", "O", "O", "O", "O", "O", "O", "O", "O", "O", "O", "O", "O", "O", "O", "O", "O", "O", "O", "O", "O", "O", "O", "O", "O", "O", "O", "O", "O", "O", "O", "O", "O", "O", "O", "O", "Hf", "Hf", "Hf", "Ti", "Ti", "Ti", "Ti", "Ti", "Ti", "Ti", "Hf", "Hf", "Hf", "Ba", "Ba", "Ba", "Ba", "Ba", "Ba", "Ba", "Ba", "Ba", "Ba", "Ba", "Ba", "Ba"], "cell": [[5.652, 0.0, 0.0], [0.0, 5.652, 0.0], [-0.00039, 0.0, 48.282205]], "positions": [[1.389028, 1.442463, 48.148728], [1.410799, 1.415307, 7.504328], [1.56116, 1.257968, 15.27147], [4.236799, 1.410693, 8.036874], [4.423126, 1.585457, 15.754296], [1.433433, 4.260336, 48.124865], [1.415201, 4.241307, 7.504328], [1.273772, 4.089796, 15.325371], [4.241201, 4.236693, 8.036874], [4.087012, 4.40403, 15.812055], [0.209375, -0.003351, 1.949504], [0.3901, 0.000753, 9.713251], [0.351199, 0.024493, 17.477963], [2.594689, 2.8863, 1.919782], [2.4359, 2.826753, 9.713251], [2.572436, 2.718131, 17.463569], [1.234622, 1.606843, 4.067518], [1.410799, 1.415307, 11.922175], [1.275983, 1.516625, 19.657717], [4.043574, 1.180436, 3.661469], [4.236799, 1.410693, 11.389629], [4.091541, 1.199002, 19.301123], [1.646888, 4.457632, 4.088602], [1.415201, 4.241307, 11.922175], [1.578469, 4.344746, 19.507519], [4.501327, 3.98553, 3.677874], [4.241201, 4.236693, 11.389629], [4.376493, 4.073908, 19.260279], [5.296428, 5.620645, 5.820304], [5.2619, 5.651247, 13.598552], [3.164438, 2.800902, 5.827358], [3.2161, 2.825247, 13.598552], [3.019089, 2.82101, 21.387206], [0.017847, 0.138297, 0.01928], [0.0, 0.0, 7.770601], [-0.207997, 0.024886, 15.560129], [2.826, 2.826, 7.770601], [2.629297, 2.792592, 15.511366], [0.235387, 0.027485, 3.934428], [0.0, 0.0, 11.655902], [-0.14105, -0.062141, 19.3759], [3.082654, 2.776195, 3.826215], [2.826, 2.826, 11.655902], [2.653129, 2.795784, 19.476193], [2.907376, 5.612841, 1.875188], [2.847535, 5.651802, 9.713251], [2.752086, 5.636986, 17.456962], [5.767056, 2.913351, 1.861904], [5.630465, 2.825802, 9.713251], [5.574962, 2.820279, 17.500671], [2.875537, -0.011978, 5.870296], [2.804465, 0.000198, 13.598552], [0.073567, 2.87648, 5.837056], [0.021535, 2.826198, 13.598552], [-0.072881, 2.781339, 21.629032], [1.447217, 1.434234, 23.421542], [1.453074, 1.453331, 31.720319], [1.451015, 1.462459, 40.00483], [4.17489, 1.418203, 23.523143], [4.198503, 1.453225, 31.720334], [4.199053, 1.462502, 40.010664], [4.220514, 1.396403, 0.014494], [1.451024, 4.174329, 23.456805], [1.453197, 4.198775, 31.720318], [1.45138, 4.210202, 40.003009], [4.162119, 4.200303, 23.55155], [4.198626, 4.198669, 31.720333], [4.198741, 4.210144, 40.009056], [4.232314, 4.216521, 0.001211], [0.02337, -0.011183, 25.570237], [-0.00016, 7e-06, 33.831314], [0.007741, 0.020213, 42.125536], [2.794151, 2.796566, 25.482224], [2.8258, 2.826007, 33.749808], [2.816002, 2.84542, 42.033525], [1.369781, 1.362649, 27.60498], [1.372443, 1.372775, 35.860803], [1.36705, 1.399565, 44.161518], [4.274738, 1.360901, 27.585601], [4.279014, 1.372669, 35.860788], [4.281603, 1.402052, 44.129238], [1.37102, 4.265486, 27.599997], [1.372566, 4.279331, 35.860803], [1.366861, 4.312141, 44.163762], [4.275172, 4.265451, 27.579538], [4.279137, 4.279225, 35.860788], [4.277247, 4.31425, 44.133457], [-0.092936, 5.54361, 21.3592], [-0.006401, 5.643158, 29.616375], [-0.000259, 5.651993, 37.890277], [5.605027, 5.680442, 46.240283], [2.828579, 2.820986, 29.697586], [2.82578, 2.825993, 37.971783], [2.864357, 2.848737, 46.250577], [-0.012619, -0.026217, 23.451576], [-0.00015, 0.0, 31.720326], [-0.000743, 0.009652, 39.996298], [2.833055, 2.809363, 23.511049], [2.82585, 2.826, 31.720326], [2.823387, 2.836038, 40.016136], [2.812153, 2.990515, 0.035126], [0.001112, -0.011436, 27.581491], [-0.00021, 0.0, 35.860796], [-0.006521, 0.032181, 44.122877], [2.822913, 2.813385, 27.603091], [2.82579, 2.826, 35.860796], [2.823792, 2.857919, 44.169022], [2.821288, -0.01681, 25.538243], [2.825817, 4e-06, 33.79057], [2.824154, 0.021095, 42.080511], [-0.002377, 2.806986, 25.505405], [-0.000177, 2.826004, 33.790552], [-0.002936, 2.84476, 42.080498], [2.786538, 5.638217, 21.506729], [2.825307, 5.644959, 29.657039], [2.825763, 5.651996, 37.931021], [2.828769, 5.707634, 46.231138], [-0.001495, 2.820505, 29.654237], [-0.000243, 2.825996, 37.931039], [-0.007621, 2.889938, 46.230499]]}}, "run_times": ["r²SCAN relaxation of a strained layer in the DFT code, 4 runs (20 atoms): 26 to 64 s each on 16 vCPUs (AMD EPYC, Intel Xeon).", "r²SCAN bands and permittivity of a strained layer in the DFT code (20 atoms): 59 s on 16 vCPUs (AMD EPYC).", "r²SCAN, HSE06, dielectric-dependent hybrid and spin–orbit levels of a strained layer in the DFT code, 2 runs (20 atoms): 151 to 164 s each on 16 vCPUs (AMD EPYC, Intel Xeon).", "r²SCAN bands and permittivity of a strained layer in the DFT code (20 atoms): 603 s on 16 vCPUs (AMD EPYC).", "r²SCAN relaxation of the superlattice (120 atoms): 518 s on 16 vCPUs (Intel Xeon)."]}